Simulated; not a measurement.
{"formula": "RbY2CuS4", "space_group": "Cmcm", "property": "elastic stiffness", "method": {"name": "r²SCAN, from the stresses under strains of about 1% with the atoms relaxed, at 0 K", "program": "dft", "known_error": "In our tests of r²SCAN on semiconductors and insulators without moments, the bulk modulus was typically 6% from the measured one (167 crystals), and the shear modulus 4%, mostly too high (57)."}, "notes": ["The constants are the independent ones, in Voigt's notation, with x along a and y in the plane of a and b.", "The first three moduli are a polycrystal's, as Hill's means of Reuss's and Voigt's bounds, and they give the sound speeds and the Debye temperature. The hydrostatic bulk modulus is a single crystal's, in the limit of zero pressure. The minimum conductivity is Cahill's estimate of what vibrations alone would carry in the same solid fully disordered, at high temperature, and isn't the crystal's.", "An elastically stable crystal can still have unstable vibrations.", "The remaining notes are on the crystal's structure and ground state.", "r²SCAN puts Cu's and Ag's filled d levels too high, so such a compound's gap is typically 0.6 to 1.1 eV too narrow, and can close."], "structure": {"cell": {"a": 3.975, "b": 13.706, "c": 13.747}, "sites": [["Rb", "4c", 0, 0.107, 0.25], ["Y", "8f", 0, 0.3656, 0.0618], ["Cu", "4c", 0, 0.8343, 0.25], ["S", "4a", 0, 0, 0], ["S", "4c", 0, 0.424, 0.25], ["S", "8f", 0, 0.2601, 0.6092]], "relaxed_in": "r²SCAN", "starting_structure": "a calculated one from the Materials Cloud three-dimensional crystals database, as copied in the data set Massive Atomic Diversity"}, "values": {"bulk_modulus_GPa": 58.2, "shear_modulus_GPa": 34.6, "young_modulus_GPa": 86.7, "poisson_ratio": 0.25, "elastically_stable": true, "elastic_constants_GPa": {"C11": 121, "C12": 36.6, "C13": 26.3, "C22": 89.1, "C23": 40.1, "C33": 109, "C44": 27.7, "C55": 33.0, "C66": 44.7}, "density_g_per_cm3": 4.04, "hydrostatic_bulk_modulus_GPa": 58.1, "bulk_modulus_bounds_GPa": [58.1, 58.3], "shear_modulus_bounds_GPa": [33.8, 35.5], "universal_anisotropy_index": 0.26, "bulk_over_shear_modulus": 1.68, "young_moduli_along_x_y_z_GPa": [105, 68.0, 89.8], "linear_compressibilities_along_x_y_z_per_TPa": [5.04, 6.67, 5.51], "longitudinal_sound_speed_km_per_s": 5.09, "transverse_sound_speed_km_per_s": 2.93, "mean_sound_speed_km_per_s": 3.25, "debye_temperature_K": 339, "minimum_lattice_thermal_conductivity_W_per_m_K": 0.74}, "ground_state": {"method": "r²SCAN", "program": "dft", "energy_above_hull_meV_per_atom": 0, "magnetic_order": "none"}, "run_times": {"this_property": ["r²SCAN relaxation in a fixed cell for the elastic constants, 7 runs (16 atoms, 80 k-points): from 15 s (3 steps) to 24 s (5 steps) on 16 vCPUs (AMD EPYC), summing to 2.5 min."]}}